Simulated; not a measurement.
{"formula": "Ag2Ga", "space_group": "P-62m", "property": "surface energy and work function", "of": {"face": "(1 1 -2 0)", "terminations": ["2 Ag, with 3 Ga at 1.18 Å beneath it as cut", "Ag, with 2 Ag at 0.95 Å beneath it as cut"]}, "method": {"name": "r²SCAN on a slab", "program": "dft", "known_error": "In our r²SCAN tests, work functions were 0.2 eV too low on average and up to 0.7 (37 faces of 16 crystals), and five elements' mean surface energies within 21% of measurement; compounds' are untested."}, "notes": ["The surface stress is rough: in our test on one face of a metal, it went from 0.8 to 1.9 N/m with the mesh and the thickness.", "The cut breaks 25.7 Ag–Ag (2.96 to 2.99 Å) and 23.1 Ag–Ga (2.71 to 2.87 Å) bonds per nm², for the two new faces together.", "The slab's two sides differ, so its energy and stress are their means, and any pair of numbers is in the order of the terminations.", "The slab is bare and stoichiometric. A learned potential (PET-OMat) chose its cut and starting positions, from which r²SCAN relaxed it, with its middle held. A reconstruction may have been missed, and no other thickness was tried."], "structure": {"cell": {"a": 7.752, "c": 2.899}, "sites": [["Ag", "3f", 0.3632, 0, 0], ["Ag", "3g", 0.6961, 0, 0.5], ["Ga", "1a", 0, 0, 0], ["Ga", "2d", "1/3", "2/3", 0.5]], "relaxed_in": "r²SCAN", "starting_structure": "a calculated one from the Materials Project", "slab": {"atoms": 27, "thickness_A": 11.6, "surface_cell": {"a": 2.9, "b": 13.43, "gamma": 90.0}}}, "values": {"mean_surface_energy_J_per_m2": 0.87, "work_function_eV": [4.24, 4.28], "mean_tensile_surface_stress_averaged_over_directions_N_per_m": 0.9, "outer_atoms_move_out_from_slab_middle_A": [{"Ag": -0.29}, {"Ag": -0.12}]}, "ground_state": {"method": "r²SCAN", "program": "dft", "energy_above_hull_meV_per_atom": 1, "magnetic_order": "none"}, "notes_on_the_results": {"notes": ["Another cut of this face gives 0.94 J/m², as the mean of its two sides."]}, "run_times": {"this_property": ["The learned potential PET-OMat, first guess at the structure, which DFT may not use (9 atoms): 9 s on 4 vCPUs (Intel Xeon).", "The learned potential PET-OMat, screening and relaxations of candidate slabs, 4 runs (at most 112 atoms): from 42 s (1 face) to 2.5 min (9 faces) on 16 vCPUs, summing to 5.2 min.", "r²SCAN relaxation in a fixed cell, 5 runs (cell with vacuum): from 23 s (18 atoms, 65 k-points, 4 steps) to 70 s (36 atoms, 39 k-points, 4 steps) on 16 vCPUs (AMD EPYC), summing to 3.4 min.", "r²SCAN single point, 6 runs: from 22 s (18 atoms, 133 k-points, cell with vacuum) to 93 s (36 atoms, 76 k-points, cell with vacuum) on 16 vCPUs (AMD EPYC), summing to 5.2 min.", "r²SCAN single point, 2 runs (9 atoms): 28 s (1,127 k-points) and 1.8 min (1,615 k-points) on 4 vCPUs (AMD EPYC).", "r²SCAN single point (9 atoms, 1,330 k-points): 74 s on 4 vCPUs (AMD EPYC 9R45).", "Together these used 3.9 vCPU-hours.", "These runs were for 5 cuts of its faces together."]}}